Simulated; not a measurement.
{"formula": "K2PtBr6", "space_group": "Fm-3m", "property": "lattice thermal conductivity", "of": {"temperature_K": 300}, "method": {"name": "harmonic phonons by finite displacements in r²SCAN+rVV10", "program": "Our DFT code for the forces and phonopy 4.13 for the interpolation, with our own scripts for the force constants and sums", "known_error": "In our tests of r²SCAN, 11 of 136 crystals with a measured structure had an imaginary mode, and in 7 crystals whose lowest mode was at 20i to 73i cm⁻¹, VASP's lay within 9 cm⁻¹ of it."}, "notes": ["The values leave out spin–orbit coupling.", "The remaining notes are on the crystal's structure and ground state.", "In our tests on compounds of Rh, Ir, Pd, Pt or Au with oxygen or a halogen, the gap in r²SCAN+rVV10 was typically 30 to 50% narrower than HSE06's, which may itself be too wide."], "caution": "Some of these results are doubtful; see the notes after them.", "structure": {"cell": {"a": 10.227}, "sites": [["K", "8c", 0.25, 0.25, 0.25], ["Pt", "4a", 0, 0, 0], ["Br", "24e", 0.2422, 0, 0]], "relaxed_in": "r²SCAN+rVV10", "starting_structure": "a measured one from the Crystallography Open Database"}, "values": {"conductivity_W_per_m_K": null}, "ground_state": {"method": "r²SCAN+rVV10", "program": "our DFT code", "energy_above_hull_meV_per_atom": 0, "magnetic_order": "none"}, "notes_on_the_results": {"notes": ["No conductivity was calculated, since the Boltzmann equation needs every phonon to be real.", "There are imaginary modes at 3 of the 6 wavevectors that were calculated. The lowest calculated mode is 27i cm⁻¹ at Γ. It has 100% of its kinetic energy on Br. Br moves furthest. So the crystal would distort at 0 K, unless zero-point motion prevents it. Heat can make such a structure stable, which harmonic phonons can't show."]}, "run_times": {"this_property": ["Our DFT code, r²SCAN+rVV10 single point (9 atoms, 128 k-points): 10 s on 4 vCPUs (AMD EPYC).", "Our DFT code, r²SCAN+rVV10 single point, 22 runs: from 10 s (9 atoms, 128 k-points) to 46 s (36 atoms, 32 k-points) on 16 vCPUs (AMD EPYC), summing to 9.6 min.", "Our DFT code, r²SCAN DFPT permittivity and Born charges with their ground state (9 atoms, 5×5×5 k-mesh, further k-points of its own for the field's response): 16 s on 16 vCPUs (AMD EPYC).", "phonopy, phonon spectrum and thermal properties from given force constants (9 atoms): 3 s on 4 vCPUs (AMD EPYC).", "phonopy, phonon density of states from given force constants (9 atoms): 2 s on 4 vCPUs (AMD EPYC).", "Together these used 2.7 vCPU-hours."]}}